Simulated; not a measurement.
{"formula": "KReH2Cl8", "space_group": "P-1", "property": "electric field gradients and quadrupole couplings", "method": {"name": "r²SCAN+rVV10", "program": "dft", "known_error": "In our tests on 74 crystals, none a known magnet or with a U, 83 quadrupole couplings lay typically 10% from the measured ones, but small ones can be far off, and in four salts with nearly degenerate d orbitals Fe's Mössbauer splittings were mostly 1.6 to 3 times too large."}, "notes": ["The gradients are for atoms at rest. Vzz is the tensor's principal value of largest size. A coupling is the size of eQVzz/h, for the isotope's tabulated quadrupole moment Q (Stone, IAEA, INDC(NDS)-0833, 2021). A site's number counts its element's sites in the structure's order. The gradients are calculated with harder PAW data than usual, which can change the gradients at elements other than Re by about a tenth.", "Spin–orbit coupling is left out, which can move the gradients at and beside Re. In our tests it moved some heavy elements' by next to nothing, and Bi's in Bi₂Se₃ by over half.", "The gradients are those of the magnetic state, whose order, uneven filling of the orbitals or slight distortion can give a site a gradient or an asymmetry that the structure's symmetry forbids. Where it makes a site's atoms differ, the largest is given. An NQR line leaves out the hyperfine field of that order, which would split it.", "Our tests had no ²H.", "The remaining notes are on the crystal's structure and ground state.", "Without a U, the gap in r²SCAN+rVV10 of a compound with moments on an open d shell can be several times too narrow.", "The magnetic orders were compared without spin–orbit coupling, which is strong on Re, and can change which is lowest.", "r²SCAN+rVV10 can choose the wrong magnetic order, or give one to a crystal that really has none."], "caution": "Some of these results are doubtful; see the notes after them.", "values": {"sites": {"K": {"Vzz_1e21_V_per_m2": -0.54, "asymmetry": 0.8, "isotope": "39K", "quadrupole_coupling_size_MHz": 0.792, "highest_NQR_line_MHz": 0.436}, "Re": {"Vzz_1e21_V_per_m2": -17.5, "asymmetry": 0.16, "Vzz_axis": "at 68° to its shortest bond (to Cl)", "isotope": "187Re", "quadrupole_coupling_size_MHz": 822, "highest_NQR_line_MHz": 245}, "H": {"Vzz_1e21_V_per_m2": 2.09, "asymmetry": 0.01, "isotope": "2H", "quadrupole_coupling_size_MHz": 0.144, "highest_NQR_line_MHz": 0.109}, "Cl1": {"Vzz_1e21_V_per_m2": 12.4, "asymmetry": 0.55, "isotope": "35Cl", "quadrupole_coupling_size_MHz": 24.4, "highest_NQR_line_MHz": 12.8}, "Cl2": {"Vzz_1e21_V_per_m2": 15.3, "asymmetry": 0.35, "isotope": "35Cl", "quadrupole_coupling_size_MHz": 30.2, "highest_NQR_line_MHz": 15.4}, "Cl3": {"Vzz_1e21_V_per_m2": 13.5, "asymmetry": 0.43, "isotope": "35Cl", "quadrupole_coupling_size_MHz": 26.7, "highest_NQR_line_MHz": 13.8}, "Cl4": {"Vzz_1e21_V_per_m2": 28.1, "asymmetry": 0.12, "isotope": "35Cl", "quadrupole_coupling_size_MHz": 55.5, "highest_NQR_line_MHz": 27.8}}}, "structure": {"cell": {"a": 5.95, "b": 6.304, "c": 7.741, "alpha": 72.89, "beta": 80.59, "gamma": 82.08}, "sites": [["K", "1a", 0, 0, 0], ["Re", "1g", 0, 0.5, 0.5], ["H", "2i", 0.3861, 0.1699, 0.2823], ["Cl", "2i", 0.3221, 0.6581, 0.3385], ["Cl", "2i", 0.2057, 0.1444, 0.5566], ["Cl", "2i", 0.0999, 0.5384, 0.7643], ["Cl", "2i", 0.4508, 0.2125, 0.1069]], "relaxed_in": "r²SCAN+rVV10", "starting_structure": "a calculated one from the Alexandria database"}, "ground_state": {"method": "r²SCAN+rVV10", "program": "dft", "energy_above_hull_meV_per_atom": 10, "magnetic_order": "antiferromagnetic", "kind_of_order_is_decided_in_this_method": false}, "notes_on_the_results": {"notes": ["By Löwdin's projections, Re's d orbitals hold 5.21 electrons, and dxy + dx²−y² − (dxz + dyz)/2 − dz² is −0.36, with z along the axis of Vzz. These counts move charge from anions to cations, so they compare only between sites with like neighbours, and to about 0.03 electron. A positive imbalance makes Vzz more positive, but uneven p orbitals, which aren't counted, often outweigh it.", "Where the asymmetry is near 1, Vzz's sign and axis say little.", "The remaining notes are on the crystal's structure and ground state.", "The crystal's relaxation moved far from the starting structure.", "The crystal's strongest bonds, judged by their lengths, formed chains before its relaxation, and now form a three-dimensional network.", "The magnetic order is undecided, since the lowest states are too close to rank with confidence.", "The gap depends on the order: in r²SCAN+rVV10 and on the same k-points, another state, with a net moment of 2.0 μB per formula unit, has a gap that is 0.13 eV narrower."]}, "run_times": {"this_property": ["r²SCAN+rVV10 single point with electric field gradients (24 atoms, 84 k-points, spin-polarised, 800 eV cutoff): 4.6 min on 16 vCPUs (Intel Xeon).", "r²SCAN+rVV10 single point (24 atoms, 84 k-points, spin-polarised): 2.0 min on 16 vCPUs (Intel Xeon).", "Together these used 1.8 vCPU-hours."]}}